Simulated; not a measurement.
{"formula": "Cu3SnBr2F6", "space_group": "C2/m", "property": "band gap", "method": {"name": "HSE06, without phonons or spin–orbit coupling", "program": "dft", "known_error": "In our tests on 44 magnetic insulators of 3d metals, HSE06 missed the measured gap, mostly an edge of absorption, by 0.7 eV on average, and was usually too wide."}, "notes": ["The least direct gap is taken within one spin.", "HSE06 with spin–orbit coupling isn't set up here for magnets.", "Spin–orbit coupling, which is left out, may change this gap.", "Coordinates of k are in the reciprocal axes of the conventional cell.", "The remaining notes are on the crystal's structure and ground state.", "r²SCAN binds monovalent Cu in halides too weakly against divalent Cu and the metal, by 0.3 to 0.5 eV for each Cu atom in our tests against measurement. So it makes the real CuCl, CuBr and CuI unstable, and halides with less Cu too stable.", "Without a U, r²SCAN can turn an insulating oxide or halide with moments into a metal.", "r²SCAN can give a metal moments that are too large, or that the real one lacks, and can choose the wrong order."], "caution": "The crystal's structure or ground state is in some doubt; see the notes after the results.", "values": {"band_gap_eV": 0.31, "gap_type": "indirect", "valence_top_at": "zone-boundary point k = (0, 0, 0.5)", "conduction_bottom_at": "zone-boundary point k = (0.5, 0.5, −0.5)", "least_direct_gap_eV": 0.66, "least_direct_gap_at": "zone-boundary point k = (0, 0, 0.5)", "band_gap_with_spin_orbit_eV": null, "sizes_of_the_largest_moments_within_atomic_spheres_μB": {"Cu": 0.84}}, "structure": {"cell": {"a": 15.668, "b": 5.59, "c": 5.224, "beta": 99.36}, "sites": [["Cu", "2a", 0, 0, 0], ["Cu", "4f", 0.25, 0.25, 0.5], ["Sn", "2d", 0, 0.5, 0.5], ["Br", "4i", 0.1893, 0, 0.1744], ["F", "4i", 0.3811, 0, 0.5653], ["F", "8j", 0.0314, 0.2464, 0.7675]], "relaxed_in": "r²SCAN", "starting_structure": "a calculated one from the Alexandria database"}, "ground_state": {"method": "r²SCAN", "program": "dft", "energy_above_hull_meV_per_atom": 57, "band_gap_eV": 0.0, "band_gap_with_spin_orbit_eV": 0.0, "magnetic_order": "ferromagnetic", "kind_of_order_is_decided_in_this_method": false}, "notes_on_the_results": {"notes": ["Both edges belong to the minority spin.", "The remaining notes are on the crystal's structure and ground state.", "The crystal's relaxation moved far from the starting structure.", "The magnetic order is undecided, since the lowest states are too close to rank with confidence.", "The ground state's Fermi level lies about 0.3 eV below a gap of about 1.6 eV, with 1 hole between them for every 12 atoms."]}, "run_times": {"this_property": ["HSE06 single point with band energies, 3 runs (12 atoms, 75 k-points, spin-polarised): from 65 s (bands at 5 k-points) to 99 s (bands at 9 k-points) on 16 vCPUs (Intel Xeon), summing to 4.2 min.", "PBEsol+U single point, 2 runs (12 atoms, 15 k-points, spin-polarised): 9 to 12 s each on 4 vCPUs (Intel Xeon).", "PBEsol+U search for the lowest filling of the orbitals (12 atoms, 15 k-points, spin-polarised, light settings): 15 s on 4 vCPUs (Intel Xeon).", "Together these used 70 vCPU-minutes."]}}